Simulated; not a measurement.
{"series": "WOCl4* → WCl4* + O*, on the clean faces of conductors", "what_changes": "the face", "about": "These values are gathered from the members' own records, and the series may have further members that aren't given here. A pair of members is compared in the methods that have both. The methods disagree on it if two put it in opposite orders, each by more than any stated margin, and it's otherwise too close to tell if one is within that margin. Signs are counted likewise. A percentage is null where the mean size is within the margin. Agreement between methods doesn't show that they're right.", "quantities": [{"quantity": "the barrier, as the rise from the reactants to the highest of them, the top and the products, in eV", "methods_and_checks": ["Plane-wave PAW DFT. rev-vdW-DF2 made the structures and vibrations, from starts that learned potentials proposed, and r²SCAN+rVV10, optB88-vdW and RPBE are single points on those structures. optB88-vdW is close kin to rev-vdW-DF2, so their agreement shows little, and RPBE has no dispersion, so it binds large fragments too weakly. A star marks what is adsorbed. Each fragment is alone in its cell on a clean face, where a film that grows is crowded and rough. Energies are electronic, with no zero-point energy unless they say so. Against 15 barriers of small molecules on Ru, Rh, Ir and NiAl, derived from measurements (three are those of functionals that match molecular beams, one of them RPBE), the mean absolute error was 0.41 eV (46% of the mean size) in rev-vdW-DF2, 0.50 (55%) in r²SCAN+rVV10, 0.35 (39%) in optB88-vdW and 0.16 (18%) in RPBE. On average rev-vdW-DF2 put the 7 from the gas 0.56 eV (77%) too low, the 5 splittings on the surface 0.29 eV (31%) too low and the 3 recombinations 0.28 eV (22%) too high. In rev-vdW-DF2, 29 differences between them of over 0.2 eV (0.87 on average) were 58% off, and 86% had the right sign. So rev-vdW-DF2 missed our pass mark (0.2 eV and 25%, with differences under 50% off and 85% right in sign). RPBE met it. Trends between faces are barely tested. No measured case had a halogen, a precursor or a large ligand, or was on Mo or a silicide. In all 26 whole reactions that were checked against tabulated enthalpies (of metal halides, carbonyls and RuO₄), all four methods put the way from the gaseous precursor to the film too far uphill, by a mean 1.6 to 1.9 eV a molecule (47% to 57% of the mean size). Their spread doesn't show this error, and how it's shared among the steps is unknown."], "members": [{"member": "W(110)", "note": "On PET-MAD the molecule broke as it landed in 83 of 112 tries, so it probably also has a faster way to split than this one.", "rev-vdW-DF2": 0.14, "r²SCAN+rVV10": 0.22, "optB88-vdW": 0.13, "RPBE": 0.09}, {"member": "tetragonal WSi₂(112)", "note": "O* moves distant atoms of the slab by up to 0.49 Å, so its energy may include a change of the face itself. The top moves distant atoms of the slab by up to 0.54 Å, so its energy may include a change of the face itself. ", "r²SCAN+rVV10": 0.97, "optB88-vdW": 1.13, "RPBE": 1.24}]}]}